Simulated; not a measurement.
{"formula": "PdGeSeS2", "space_group": "C2/m", "property": "infrared spectrum", "method": {"name": "r²SCAN+rVV10, from the harmonic vibrations at Γ and the Born charges, with the response to a field in r²SCAN", "program": "dft", "known_error": "In our tests of r²SCAN on 200 measured infrared and Raman lines of 41 crystals, half of the frequencies were within 1.6% and nine in ten within 7%, soft ones worst, but no intensity was compared with a measurement."}, "notes": ["By symmetry, the optical modes are 10Ag + 5Bg, seen in Raman spectra alone; and 4Au + 8Bu, seen in infrared spectra alone.", "Only a few kinds of bond are examined in naming a mode's motion, so it may also stretch others.", "The lines are at their harmonic, transverse frequencies. Stability away from Γ wasn't calculated. Intensities are areas, averaged over directions and for a mole of the formula as it's written. A relative one has the largest as 100, and is null where symmetry forbids the line. Brackets give the direction of the field that is absorbed. Only the main shares of the kinetic energy are given.", "The remaining notes are on the crystal's structure and ground state.", "The gap in r²SCAN+rVV10 is typically 20 to 30% too narrow, by our tests."], "values": {"infrared_active_lines": 12, "strongest_line_cm-1": 352, "its_intensity_km_per_mol": 268, "total_intensity_km_per_mol": 742, "highest_polar_longitudinal_frequency_cm-1": 416, "lines": [{"frequency_cm-1": 40, "symmetry": "Ag", "relative_intensity": null, "raman_active": true, "kinetic_energy": "Se 43%, Ge 39%, S 18%"}, {"frequency_cm-1": 44, "symmetry": "Ag", "relative_intensity": null, "raman_active": true, "kinetic_energy": "Pd 42%, Se 32%, S 22%"}, {"frequency_cm-1": 50, "symmetry": "Bg", "relative_intensity": null, "raman_active": true, "kinetic_energy": "Pd 53%, Se 33%"}, {"frequency_cm-1": 65, "symmetry": "Ag", "relative_intensity": null, "raman_active": true, "kinetic_energy": "Pd 69%"}, {"frequency_cm-1": 84, "symmetry": "Bg", "relative_intensity": null, "raman_active": true, "kinetic_energy": "Ge 71%, S 26%"}, {"frequency_cm-1": 91, "symmetry": "Au (∥ b)", "relative_intensity": 0, "raman_active": false, "kinetic_energy": "Ge 49%, Pd 21%, S 20%"}, {"frequency_cm-1": 103, "symmetry": "Bu (⊥ b)", "relative_intensity": 0, "raman_active": false, "kinetic_energy": "Pd 47%, S 39%"}, {"frequency_cm-1": 124, "symmetry": "Bu (⊥ b)", "relative_intensity": 1, "raman_active": false, "kinetic_energy": "S 31%, Se 27%, Ge 27%"}, {"frequency_cm-1": 126, "symmetry": "Ag", "relative_intensity": null, "raman_active": true, "kinetic_energy": "Ge 42%, S 29%, Pd 23%"}, {"frequency_cm-1": 135, "symmetry": "Bu (⊥ b)", "relative_intensity": 4, "raman_active": false, "kinetic_energy": "S 51%, Ge 22%, Pd 18%"}, {"frequency_cm-1": 148, "symmetry": "Ag", "relative_intensity": null, "raman_active": true, "kinetic_energy": "S 83%"}, {"frequency_cm-1": 210, "symmetry": "Au (∥ b)", "relative_intensity": 1, "raman_active": false, "kinetic_energy": "Se 63%, S 19%, Pd 19%"}, {"frequency_cm-1": 212, "symmetry": "Bg", "relative_intensity": null, "raman_active": true, "kinetic_energy": "Se 62%, Pd 19%, S 17%"}, {"frequency_cm-1": 223, "symmetry": "Bu (⊥ b)", "relative_intensity": 1, "raman_active": false, "kinetic_energy": "Se 53%, Pd 35%"}, {"frequency_cm-1": 227, "symmetry": "Ag", "relative_intensity": null, "raman_active": true, "kinetic_energy": "Se 56%, Pd 34%"}, {"frequency_cm-1": 241, "symmetry": "Bu (⊥ b)", "relative_intensity": 1, "raman_active": false, "kinetic_energy": "Se 50%, S 37%"}, {"frequency_cm-1": 254, "symmetry": "Ag", "relative_intensity": null, "raman_active": true, "kinetic_energy": "Se 56%, Ge 22%, S 16%"}, {"frequency_cm-1": 286, "symmetry": "Ag", "relative_intensity": null, "raman_active": true, "kinetic_energy": "S 66%, Ge 17%", "motion": "stretches Pd–S"}, {"frequency_cm-1": 294, "symmetry": "Bu (⊥ b)", "relative_intensity": 13, "raman_active": false, "kinetic_energy": "S 60%, Ge 17%, Pd 16%", "motion": "stretches Pd–S"}, {"frequency_cm-1": 316, "symmetry": "Bg", "relative_intensity": null, "raman_active": true, "kinetic_energy": "S 69%, Pd 27%", "motion": "stretches Pd–S"}, {"frequency_cm-1": 317, "symmetry": "Au (∥ b)", "relative_intensity": 71, "raman_active": false, "kinetic_energy": "S 68%, Pd 26%", "motion": "stretches Pd–S"}, {"frequency_cm-1": 352, "symmetry": "Au (∥ b)", "relative_intensity": 100, "raman_active": false, "kinetic_energy": "S 73%, Ge 24%", "motion": "stretches Ge–S"}, {"frequency_cm-1": 354, "symmetry": "Bg", "relative_intensity": null, "raman_active": true, "kinetic_energy": "S 75%, Ge 25%", "motion": "stretches Ge–S"}, {"frequency_cm-1": 375, "symmetry": "Ag", "relative_intensity": null, "raman_active": true, "kinetic_energy": "S 83%, Ge 16%", "motion": "stretches Ge–S"}, {"frequency_cm-1": 387, "symmetry": "Bu (⊥ b)", "relative_intensity": 25, "raman_active": false, "kinetic_energy": "S 70%, Ge 27%", "motion": "stretches Ge–S"}, {"frequency_cm-1": 403, "symmetry": "Bu (⊥ b)", "relative_intensity": 59, "raman_active": false, "kinetic_energy": "S 65%, Ge 34%", "motion": "stretches Ge–S"}, {"frequency_cm-1": 415, "symmetry": "Ag", "relative_intensity": null, "raman_active": true, "kinetic_energy": "S 63%, Ge 37%", "motion": "stretches Ge–S"}]}, "structure": {"cell": {"a": 14.324, "b": 3.502, "c": 9.364, "beta": 107.33}, "sites": [["Pd", "4i", 0.1174, 0, 0.4823], ["Ge", "4i", 0.4152, 0, 0.1904], ["Se", "4i", 0.4118, 0, 0.7071], ["S", "4i", 0.1294, 0, 0.9646], ["S", "4i", 0.3251, 0, 0.3476]], "relaxed_in": "r²SCAN+rVV10", "starting_structure": "a calculated one from the Open Quantum Materials Database"}, "ground_state": {"method": "r²SCAN+rVV10", "program": "dft", "energy_above_hull_meV_per_atom": 2, "magnetic_order": "none"}, "notes_on_the_results": {"notes": ["The Born charges, as means over directions and each element's atoms, are 0.66 for Pd, 2.54 for Ge, −0.56 for Se and −1.32 for S. A line's dipole needn't follow from the mean Born charges, since their principal values run from −0.09 to 1.68 for Pd, from 1.93 to 3.09 for Ge, from −0.77 to −0.25 for Se and from −2.92 to −0.52 for S."]}, "run_times": {"this_property": ["r²SCAN+rVV10 finite-difference Γ-point phonons with their ground state (10 atoms, 60 k-points): 86 s on 16 vCPUs (Intel Xeon).", "r²SCAN DFPT permittivity and Born charges with their ground state (10 atoms, 60 k-points, further k-points of its own for the field's response): 25 s on 16 vCPUs (AMD EPYC).", "Together these used 30 vCPU-minutes."]}}